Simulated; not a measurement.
{"formula": "CuInS2", "space_group": "P-4m2", "property": "barrier to an ion's migration", "of": {"ion": "Cu", "charge": 1, "mechanism": "vacancy", "path": "the easiest that leads in all three directions"}, "method": {"name": "r²SCAN in a supercell, on paths from nudged elastic bands in the learned potential PET-MAD", "program": "The DFT code, with UPET 0.3.1 and ASE 3.30 for the paths"}, "notes": ["The barrier is the least energy, above the lowest form of one isolated vacancy, at which the hops that were found join into one network in three directions. The energy to make the vacancy, its binding to other defects, and zero-point motion are left out.", "The supercell has 64 atoms and repeats every 11.1 Å, with the crystal's lattice held. The vacancy is made by removing Cu⁺, against a uniform background charge, so no polaron goes with it.", "The potential's own values, the neighbours at the saddle and the size corrections come from structures that the learned potential PET-MAD relaxed and DFT didn't. The potential was trained on r²SCAN, and has no notion of charge.", "Each energy has its own size correction, for the strain between the defect and its periodic copies, which the potential finds in a cell of 320 atoms.", "The search follows a limited number of forms and hops, and can miss a lower path.", "Fixed settings of the search for hops, unless a run says otherwise: BFGS relaxes the defect's forms to 0.015 eV/Å or for 150 steps, whichever comes first. A band starts with 5 to 9 images between its ends, and has springs of 1 eV/Å² and the improved tangent. FIRE moves it to 0.3 eV/Å or for 25 steps, and then, with its top image climbing and looser limits for the others, to 0.04 eV/Å or for 80 steps. A band that passes a resting place is split there. A top image that hasn't settled is then moved on its own, by BFGS. A hop is given up if its ends relax to other places, if over 0.12 eV/Å is left on its top image, or if an atom jumps over 2.2 Å between images. In a larger cell BFGS relaxes each form and saddle to 0.01 eV/Å or for 110 steps, with a saddle kept from moving along its band. Any band still running 120 minutes into the search is stopped, and so is any relaxation at 180 minutes.", "Fixed settings of DFT's correction of a hop: it takes up to 10 quasi-Newton steps, which start from the potential's force constants and move no atom over 0.2 Å. They end once the next is predicted to change the energy by under 0.02 eV, or 0.06 after the last that is allowed, and that change is added. A saddle whose first forces reach 0.15 eV/Å (rms) is also tested by a step off it, if any step is left.", "The remaining notes are on the crystal's structure and ground state.", "r²SCAN puts Cu's and Ag's filled d levels too high, so such a compound's gap is typically 0.6 to 1.1 eV too narrow, and can close."], "structure": {"cell": {"a": 3.932, "c": 5.49}, "sites": [["Cu", "1a", 0, 0, 0], ["In", "1c", 0.5, 0.5, 0.5], ["S", "2g", 0, 0.5, 0.2222]], "relaxed_in": "r²SCAN", "starting_structure": "a calculated one from the Open Quantum Materials Database"}, "values": {"barrier_in_all_three_directions_eV": 1.39, "hops_calculated_in_DFT": [{"between": "two Cu sites", "length_Å": 3.93, "direction": "along a", "saddle_above_the_lowest_form_eV": 1.2}, {"between": "two Cu sites", "length_Å": 5.49, "direction": "along c", "saddle_above_the_lowest_form_eV": 1.39}], "neighbours_of_the_moving_ion": {"at_the_limiting_saddle": "2 S at 2.29 Å, 2 more S at 2.68 Å and 4 In at 2.90 Å", "nearest_other_atom_there": "S at 4.02 Å", "nearest_S_there_had_they_not_moved": "2.26 Å", "nearest_S_when_it_is_on_its_lattice_site": "4 at 2.31 Å"}, "size_correction_in_the_barrier_eV": -0.04, "by_the_learned_potential_alone": {"barrier_in_all_three_directions_eV": 1.31, "energies_along_the_limiting_hop_without_size_correction_eV": [0.0, 0.2, 0.6, 1.08, 1.35, 1.34, 1.35, 1.07, 0.57, 0.19, 0.0], "limiting_hop_bows_by_Å": 0.0}}, "ground_state": {"method": "r²SCAN", "program": "dft", "energy_above_hull_meV_per_atom": 0, "magnetic_order": "none"}, "notes_on_the_results": {"notes": ["For the lowest vacancy, the limiting saddle and the other saddle, DFT's energy is that of a structure which the potential relaxed and DFT didn't, since DFT's forces on it were already small.", "On the potential's vacancy and saddle, r²SCAN found forces of 0.03 eV/Å (rms), so small that the energy to be gained by relaxing was only estimated.", "The easiest path, which crosses the crystal in the ab plane, takes 1.20 eV, by a calculation that rests partly on structures which only the potential relaxed.", "In the supercell the potential has 1.18 eV for the saddle that limits its own easiest path, and on the same structures, with no atom moved, a second potential, PET-OMat, has 1.22 eV."]}, "run_times": {"this_property": ["The learned potential PET-MAD, relaxations and nudged elastic bands for a vacancy's hops (63 atoms, at least 3 paths, minima and saddles relaxed again with 319 atoms): 1.7 min on 16 vCPUs (AMD EPYC).", "The learned potential PET-MAD, finite-difference Hessian to precondition DFT's steps, 3 runs (63 atoms): 38 to 45 s each on 4 vCPUs (AMD EPYC), summing to 2.1 min.", "r²SCAN single point (63 atoms, 9 k-points, charged cell): 54 s on 4 vCPUs (AMD EPYC).", "r²SCAN single point, 2 runs (63 atoms, 9 k-points, charged cell): 17 to 23 s each on 16 vCPUs (AMD EPYC).", "Together these used 50 vCPU-minutes."]}}